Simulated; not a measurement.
{"formula": "Pb3O4", "space_group": "P4_2/mbc", "property": "the band gap in LAK, TASK, mTASK or HLE17, semilocal stand-ins for a hybrid", "method": {"name": "a meta-GGA made for gaps, starting from the crystal as relaxed in r²SCAN", "program": "VASP 6.6.1", "settings": {"functional": "mTASK"}, "run_in": "mTASK", "in_general": "Each meta-GGA is self-consistent on the ground state's structure and magnetic order, without spin–orbit coupling. Against measured gaps, our mean signed errors for s–p semiconductors and for insulators over 4.5 eV were: TASK +0.1 and −0.5 eV, mTASK +0.4 and +0.5, LAK −0.2 and −2.4, HLE17 −0.3 and −1.7, and r²SCAN −0.6 and −2.5. All were low for oxides with empty d shells, and TASK averaged −0.7 in oxides and fluorides. VASP gives the levels, and our own scripts find the band edges. Any check in GPAW calls Libxc through a wrapper of our own for LAK and HLE17, and makes some of its PAW files afresh.", "caveats": ["With Tl, Pb or Bi, mTASK's gaps lay 1.0 eV over the measured ones on average in our six tests, partly for want of spin–orbit coupling."]}, "notes": ["With Tl, Pb or Bi, mTASK's gaps lay 1.0 eV over the measured ones on average in our six tests, partly for want of spin–orbit coupling."], "structure": {"cell": {"a": 8.902, "c": 6.631}, "sites": [["Pb", "4d", 0, 0.5, 0.25], ["Pb", "8h", 0.1453, 0.1641, 0], ["O", "8g", 0.3289, 0.8289, 0.25], ["O", "8h", 0.0945, 0.6342, 0]], "relaxed_in": "r²SCAN", "starting_structure": "a measured one from the Crystallography Open Database"}, "values": {"band_gap_in_mTASK_in_eV": 2.18, "excess_of_the_least_direct_gap_over_the_band_gap_in_mTASK_in_eV": 0.06}, "notes_on_the_results": {"notes": ["Band gap in mTASK, by VASP, on the structure that r²SCAN gave: 2.18 eV, indirect, from M to Γ. The least direct gap is 2.24 eV, at Γ.", "Band gap in r²SCAN itself, by our DFT code in the ground state: 1.52 eV, indirect, from M to Γ."]}, "run_times": {"this_calculation": ["VASP, mTASK ground state and band-edge search (28 atoms, 16 k-points): 22 min on 16 vCPUs (Intel Xeon)."]}}